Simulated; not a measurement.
{"formula": "Ca3Y3MgS8", "space_group": "R-3m", "property": "electric field gradients and quadrupole couplings", "method": {"name": "r²SCAN", "program": "dft", "known_error": "In our tests on 74 crystals, 83 quadrupole couplings of various elements lay typically 10% from the measured ones, and within 25% four times in five, though small ones can be far off."}, "notes": ["The gradients are for atoms at rest. Vzz is the tensor's principal value of largest size. A coupling is the size of eQVzz/h, for the isotope's tabulated quadrupole moment Q (Stone, IAEA, INDC(NDS)-0833, 2021). A site's number counts its element's sites in the structure's order."], "caution": "Some of these results are doubtful; see the notes after them.", "values": {"sites": {"Ca": {"Vzz_1e21_V_per_m2": -0.77, "asymmetry": 0.89, "isotope": "43Ca", "quadrupole_coupling_size_MHz": 0.757, "highest_NQR_line_MHz": 0.148}, "Y": {"Vzz_1e21_V_per_m2": 2.65, "asymmetry": 0.81}, "Mg": {"Vzz_1e21_V_per_m2": 0.01}, "S1": {"Vzz_1e21_V_per_m2": 0.22, "asymmetry": 0.0, "isotope": "33S", "quadrupole_coupling_size_MHz": 0.377, "highest_NQR_line_MHz": 0.188}, "S2": {"Vzz_1e21_V_per_m2": -1.34, "asymmetry": 0.19, "isotope": "33S", "quadrupole_coupling_size_MHz": 2.25, "highest_NQR_line_MHz": 1.13}}}, "structure": {"cell": {"a": 7.829, "c": 19.513}, "sites": [["Ca", "9d", 0.5, 0, 0.5], ["Y", "9e", 0.5, 0, 0], ["Mg", "3a", 0, 0, 0], ["S", "6c", 0, 0, 0.252], ["S", "18h", 0.1614, 0.8386, 0.0772]], "relaxed_in": "r²SCAN", "starting_structure": "a calculated one from the Alexandria database"}, "ground_state": {"method": "r²SCAN", "program": "dft", "energy_above_hull_meV_per_atom": 29, "magnetic_order": "none"}, "notes_on_the_results": {"notes": ["At Ca, Y, S1 and S2, a coarser mesh of k-points may change the gradient by up to a quarter, or by 0.04 × 10²¹ V/m² where it is small.", "At Mg the asymmetry comes out as 0.00, with Vzz along c, and 25Mg's coupling and highest NQR line as 0.032 and 0.01 MHz. Only Vzz is given as a value, and it shows only that the gradient is near zero, since in a metal so small a one may be mostly the k-mesh's noise.", "Where the asymmetry is near 1, Vzz's sign and axis say little.", "The remaining notes are on the crystal's structure and ground state.", "The ground state's Fermi level lies about 0.6 eV above a gap of about 2.0 eV, with 1 electron between them for every 15 atoms."]}, "run_times": {"this_property": ["r²SCAN single point with electric field gradients, 2 runs (15 atoms): 8 s (320 k-points) and 11 s (8×8×8 k-mesh) on 16 vCPUs (AMD EPYC)."]}}